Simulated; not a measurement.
{"property": "migration barrier of a dopant or an impurity", "host": "InGaAs2", "host_structure": "ordered zinc-blende", "guest": "K", "defect": "interstitial K", "charge": 1, "unpaired_electrons": 0, "choice_of_charge": "Only this charge was tried. It needn't be the stable one at a given Fermi level.", "definition": "The highest point of the lowest path that was found on which the guest can travel without end in at least one direction, counted from the defect's lowest form (a form is a relaxed local minimum), at a fixed charge and spin. As for diffusion in equilibrium, the path needn't pass through that form, though a guest that starts there has to get out of it first. The guest may take a host atom's site while that atom stays beside it (within 3.3 Å for the lowest form, unless the path has a lower one, and about 4.7 Å on the way, or 0.3 Å more in the larger cell). It leaves out the energy to form the defect, and any trapping at others.", "method": "Plane-wave PAW DFT in our DFT code, on the host's r²SCAN lattice, with the supercell fixed and all atoms free. Forms were relaxed from many starts and joined by climbing-image elastic bands, in r²SCAN at 420 eV, in 64 sites with 2×2×2 k-points. The search then went on from its low forms and hops in 144 sites with one mean-value k-point. In all it took 97 relaxations and 57 bands in r²SCAN. r²SCAN's barrier is from single points on the deciding structures, at 520 eV with 2×2×2 k-points. HSE06's adds to each of those the change from r²SCAN to HSE06 in the 64-site cell, where both relaxed the forms and the bands. HSE06 had no search of its own. The barrier has no spin polarisation. Single points at 420 eV, with the searches' k-points, then tested the lowest form and the highest saddle against r²SCAN's triplet and, if that lay under 2.5 eV above, against a start with opposite spins. Warnings about magnetism can come from those. A charged cell has a uniform background, and no correction, which would nearly cancel in a barrier. There is no zero-point, thermal, spin–orbit or added dispersion term.", "known_errors": "Against measured barriers of interstitials, r²SCAN missed 13 in covalent semiconductors, mostly silicon, by 0.11 eV on average (at worst 0.75 too low); 5 of H, Li and He in TiO₂, SnO₂ and In₂O₃ by 0.42 eV on average (at worst 1.15 too low); and 10 loosely measured ones, most in nitrides, by 0.43 eV on average (at worst 1.15 too low). HSE06 did about as well. None was of a halogen or in HfO₂, ZrO₂ or Al₂O₃, and a measured barrier can include trapping or be along a harder direction. The search can miss a lower form or path. A second one, with other random starts and twice the effort, moved 3 of 97 barriers by over 0.1 eV. VASP, on the same structures, came within 0.02 eV of 18 r²SCAN barriers of closed-shell defects in hosts with a gap, on average, and 0.11 at worst.", "migration_barrier_eV": {"r2SCAN": 1.04, "HSE06": 1.03}, "r2SCAN_barrier_is_for_travel": "in all three dimensions, to within about 0.05 eV", "directions": {"about": "These are r²SCAN's as relaxed, and those by extent count from form A. Directions and planes are in the conventional cell, and stand for their equivalents, which together may span more dimensions than one path does. All but the lowest had a lighter search, and so are upper bounds.", "r2SCAN_barriers_by_extent_of_travel_eV": {"along [0 1 0]": 1.06, "within the (0 0 1) plane": 1.07, "in all three dimensions": 1.08}}, "path": {"about": "Structures and energies here are r²SCAN's as relaxed, before the final single points, and energies count from form A. A letter stands for all of a form's copies by symmetry, and a hop may be taken either way. Up to five of the lowest forms are listed, with those on the path. Other atoms than those named may lie well off their sites.", "forms": {"A": {"r2SCAN_energy_eV": 0.0, "is": "K between the sites. Nearest to the guest are 2 Ga at 2.82 Å, 2 In at 2.87 Å and 6 As at 2.98 to 3.04 Å."}, "B": {"r2SCAN_energy_eV": 0.12, "is": "K between the sites. Nearest to the guest are 4 As at 2.78 Å, 2 Ga at 3.07 Å and 4 In at 3.11 Å."}, "C": {"r2SCAN_energy_eV": 0.6, "is": "K between the sites. Nearest to the guest are 4 As at 2.71 Å, 4 Ga at 3.06 Å and 2 In at 3.11 Å."}, "D": {"r2SCAN_energy_eV": 0.92, "is": "K between the sites. Nearest to the guest are 2 Ga at 2.86 to 2.88 Å, 5 As at 2.96 to 3.30 Å and 2 In at 3.42 to 3.43 Å."}, "E": {"r2SCAN_energy_eV": 1.03, "is": "K between the sites. Nearest to the guest are 1 Ga at 2.83 Å, 1 In at 2.97 Å, 3 As at 2.98 to 3.12 Å, 1 In at 3.33 Å, 2 As at 3.35 to 3.36 Å and 1 Ga at 3.40 Å."}}, "hops": [{"hop": 1, "between": ["A", "E"], "largest_moves": "As by 1.4 Å, K by 1.1 Å and Ga by 1.1 Å", "r2SCAN_energies_along_it_eV": [0.0, 0.19, 0.58, 0.92, 1.03, 1.03]}, {"hop": 2, "between": ["E", "E"], "largest_moves": "K by 2.2 Å", "r2SCAN_energies_along_it_eV": [1.03, 1.06, 1.04, 1.06, 1.05, 1.03], "is_the_highest": true}], "a_sequence_of_hops_that_repeats": [1, 2, 1], "at_the_highest_saddle": "Nearest to the guest are 1 Ga at 2.81 Å, 2 As at 2.94 to 3.03 Å, 1 In at 3.09 Å, 2 As at 3.41 to 3.47 Å and 2 In at 3.42 to 3.49 Å."}, "r2SCAN_as_relaxed_by_sites_in_the_supercell_eV": {"64": 1.08, "144": 1.06, "64, for the larger cell's form and saddle": 1.11}, "structures": {"about": "The cells are the host's r²SCAN ones. The atoms are those within 4.5 Å of the guest, in Å from it, as r²SCAN relaxed them. The saddle needn't lie beside the lowest form.", "space_group": "P-4m2 (115)", "conventional_cell_ang": [[4.153, 0.0, 0.0], [0.0, 4.153, 0.0], [0.0, 0.0, 5.924]], "supercell_ang": [[12.458, 0.0, 11.847], [0.0, 12.458, 11.847], [0.0, -12.458, 11.847]], "lowest_form": ["K 0.00 0.00 0.00", "Ga 0.00 2.27 1.67", "Ga 0.00 -2.27 1.67", "In -2.37 0.00 -1.62", "In 2.37 0.00 -1.62", "As 0.00 0.00 2.98", "As -2.14 2.10 0.14", "As 2.14 2.10 0.14", "As 2.14 -2.10 0.14", "As -2.14 -2.10 0.14", "As 0.00 0.00 -3.04"], "highest_saddle": ["K 0.00 0.00 0.00", "Ga -0.48 1.58 -2.27", "As -0.39 -2.83 0.69", "As -0.42 2.99 -0.24", "In 1.86 -1.83 1.66", "As 1.66 0.51 2.93", "In -2.57 -1.68 1.51", "As 1.66 0.62 -2.98", "In 1.71 2.69 1.41", "As -2.47 0.53 2.94", "In -2.53 2.66 1.38", "As -2.55 0.59 -2.98", "As 3.70 -1.52 -0.20", "Ga 3.74 0.61 -1.52", "Ga -0.40 -3.77 -1.52", "Ga -0.41 0.53 4.33"]}, "warnings_in_any_run_including_those_set_aside": {"cutoff_below_recommended": "The cutoff of 420 eV is below the recommended 500 eV.", "barrier_in_doubt": "The path is highest at an end point, so it has no barrier, to the accuracy of force_tolerance.", "neb_end_point": "The last end point is at least 0.097 eV higher than another geometry on the same side of the energy maximum, so the barrier from this end point is underestimated.", "lost_moment": "An atom or the cell lost its initial magnetic moment."}, "run_times": ["a first look at one charge, with several r²SCAN relaxations side by side, in our DFT code (65 atoms): 661 s on 16 vCPUs (AMD EPYC).", "a stretch of the search, which is many r²SCAN relaxations and elastic bands, in our DFT code, 6 runs (65 to 145 atoms): 429 to 6,342 s each on 16 vCPUs (AMD EPYC).", "r²SCAN single point, in our DFT code, 2 runs (65 atoms): 75 to 88 s each on 16 vCPUs (AMD EPYC).", "r²SCAN single point, at the higher cutoff and on the finer mesh, in our DFT code, 7 runs (145 atoms): 217 to 269 s each on 16 vCPUs (AMD EPYC).", "relaxations in r²SCAN and then in HSE06, in our DFT code, 2 runs (65 atoms): 353 to 386 s each on 16 vCPUs (AMD EPYC).", "elastic bands in r²SCAN and then in HSE06, with their ends' relaxations, in our DFT code, 5 runs (65 atoms): 1,334 to 1,810 s each on 16 vCPUs (AMD EPYC).", "elastic bands in r²SCAN and then in HSE06, with their ends' relaxations, in our DFT code (65 atoms): 1,373 s on 32 vCPUs (AMD EPYC).", "HSE06 single point, in our DFT code (65 atoms): 286 s on 16 vCPUs (AMD EPYC).", "r²SCAN single points that test a closed shell against spin-polarised states, in our DFT code (145 atoms): 548 s on 16 vCPUs (AMD EPYC).", "r²SCAN and HSE06 single points that test a closed shell against spin-polarised states, in our DFT code, 2 runs (65 atoms): 1,731 to 1,997 s each on 16 vCPUs (AMD EPYC)."]}